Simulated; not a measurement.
{"material": "amorphous Mg₀.₆Al₀.₄O₁.₂ on GaN", "family": "amorphous insulators on GaN and silicon carbide", "design": {"channel": "GaN", "host": "Mg", "guest": "Al", "share": 0.4, "nitrogen": 0}, "what": "one periodic stack of amorphous Mg₀.₆Al₀.₄O₁.₂ and GaN(0001), with two interfaces", "formula": "Al24Ga120Mg36H18N120O81", "method": "Quenched from the melt with the learned potential PET-MAD, and partly relaxed in r²SCAN with the channel's inner planes held. The barriers use this stack's line-up, HSE06 edges for the channel, and dielectric-dependent PBE0 edges for the vibrating glass. The channel is two mirrored halves, whose backs are capped with hydrogen and face each other across a gap.", "check_against_measurements": {"summary": "Barriers for holes were compared with 18 photoemission values from three groups, mostly of simple oxides on GaN. A change of insulator within one group's values was 0.63 eV off, against 1.03 eV for predicting no change, but among the metal oxides alone it was hardly better than predicting no change. Barriers for electrons failed the same check (1.6 eV off, no better than no change), and oxynitrides, the interface's own dipole and the other properties are unchecked.", "properties": {"barrier for holes": {"bar": "missed, with an error in a change of 0.63 eV, where 0.5 was allowed and predicting no change gives 1.03", "least_change_taken_as_resolved": "0.65 eV"}}, "failed": {"barrier for electrons": "an error in a change of 1.63 eV, against a bar of 0.50 and 1.60 for predicting no change"}}, "known_limit": "Against 12 measured cases on GaN and SiC, ten of this method's conduction edges were within about 0.8 eV, as often high as low. MgO's was about 3 eV too low, and that of an oxide of Al and Ti 1.5 eV too high. So a change in the barrier for electrons between insulators was no better than predicting none.", "caveats": ["By our own rule, a cell is partly crystallised if its cations' strongest Bragg peak is over half a perfect crystal's. Glassy ones have 0.15 to 0.4 of it, and some lie between.", "The hybrid's gaps of these glasses can miss those of real films by about 2 eV either way. Silica's is 9.9 eV against a measured 8.9 (Afanas'ev and Stesmans, 2000), and MgO's barriers on GaN are 2.3 eV for holes and 0.1 for electrons, against a measured 1.2 and 2.8 (Supardan and colleagues, 2019)."], "why_null": "On GaN, this method put the conduction edge about 3 eV too low for MgO, and 1.5 eV too high for an oxide of Al and Ti, so it gives no barrier for electrons for insulators like those.", "against_photoemission": "This very pair wasn't compared. In the check's MgO on GaN, the insulator's conduction edge over the channel's valence edge is 2.91 eV below one group's measured value, and the barrier for holes is 1.12 eV above one group's measured value. This design may miss by another amount.", "quench_ps": 13.8, "partly_crystallised": false, "strongest_bragg_peak_of_the_cations": 0.349, "barriers_ev": {"electrons": null, "holes": 1.292}, "r2scan_gap_at_one_k_point_ev": 1.672, "largest_force_left_ev_angstrom": 0.068, "structure_from_learned_potential": {"lattice_angstrom": [[9.567, 5.524, 0.0], [-9.567, 5.524, 0.0], [0.0, 0.0, 46.024]], "sites_fractional": [["Ga", 0.0016, 0.5024, 0.6101], ["Ga", 0.1712, 0.8344, 0.6098], ["Ga", 0.0062, 0.0028, 0.6068], ["Ga", 0.1698, 0.3365, 0.6077], ["Ga", 0.339, 0.6688, 0.6112], ["Ga", 0.3385, 0.1722, 0.6087], ["Ga", 0.5015, 0.5045, 0.6095], ["Ga", 0.6738, 0.8403, 0.6091], ["Ga", 0.5027, 0.0027, 0.6102], ["Ga", 0.6722, 0.3383, 0.6093], ["Ga", 0.8385, 0.6682, 0.6086], ["Ga", 0.8359, 0.1659, 0.6091], ["N", 0.1716, 0.6672, 0.5965], ["N", 0.3366, 0.0028, 0.5958], ["N", 0.1716, 0.1709, 0.5946], ["N", 0.3363, 0.5039, 0.5952], ["N", 0.5035, 0.8357, 0.5965], ["N", 0.5058, 0.3396, 0.5957], ["N", 0.6706, 0.6706, 0.5963], ["N", 0.8385, 0.0029, 0.5945], ["N", 0.6698, 0.1691, 0.5962], ["N", 0.8373, 0.5023, 0.5949], ["N", 0.0049, 0.8345, 0.5951], ["N", 0.001, 0.335, 0.5959], ["Ga", 0.1675, 0.6665, 0.5537], ["Ga", 0.3337, 0.0001, 0.5533], ["Ga", 0.1676, 0.1674, 0.5524], ["Ga", 0.334, 0.5011, 0.5529], ["Ga", 0.5, 0.8334, 0.5536], ["Ga", 0.5009, 0.3343, 0.5531], ["Ga", 0.6671, 0.6671, 0.5533], ["Ga", 0.8336, 0.0003, 0.5524], ["Ga", 0.6668, 0.1669, 0.5534], ["Ga", 0.8339, 0.5001, 0.5528], ["Ga", 0.0008, 0.833, 0.5528], ["Ga", 0.9998, 0.3337, 0.5532], ["N", 0.0, 0.5, 0.5393], ["N", 0.1667, 0.8333, 0.5393], ["N", 0.0, 0.0, 0.5393], ["N", 0.1667, 0.3333, 0.5393], ["N", 0.3333, 0.6667, 0.5393], ["N", 0.3333, 0.1667, 0.5393], ["N", 0.5, 0.5, 0.5393], ["N", 0.6667, 0.8333, 0.5393], ["N", 0.5, 0.0, 0.5393], ["N", 0.6667, 0.3333, 0.5393], ["N", 0.8333, 0.6667, 0.5393], ["N", 0.8333, 0.1667, 0.5393], ["Ga", 0.0, 0.5, 0.4968], ["Ga", 0.1667, 0.8333, 0.4968], ["Ga", 0.0, 0.0, 0.4968], ["Ga", 0.1667, 0.3333, 0.4968], ["Ga", 0.3333, 0.6667, 0.4968], ["Ga", 0.3333, 0.1667, 0.4968], ["Ga", 0.5, 0.5, 0.4968], ["Ga", 0.6667, 0.8333, 0.4968], ["Ga", 0.5, 0.0, 0.4968], ["Ga", 0.6667, 0.3333, 0.4968], ["Ga", 0.8333, 0.6667, 0.4968], ["Ga", 0.8333, 0.1667, 0.4968], ["N", 0.1667, 0.6667, 0.4829], ["N", 0.3333, 1.0, 0.4829], ["N", 0.1667, 0.1667, 0.4829], ["N", 0.3333, 0.5, 0.4829], ["N", 0.5, 0.8333, 0.4829], ["N", 0.5, 0.3333, 0.4829], ["N", 0.6667, 0.6667, 0.4829], ["N", 0.8333, 1.0, 0.4829], ["N", 0.6667, 0.1667, 0.4829], ["N", 0.8333, 0.5, 0.4829], ["N", 0.0, 0.8333, 0.4829], ["N", 1.0, 0.3333, 0.4829], ["Ga", 0.1667, 0.6667, 0.4403], ["Ga", 0.3333, 1.0, 0.4403], ["Ga", 0.1667, 0.1667, 0.4403], ["Ga", 0.3333, 0.5, 0.4403], ["Ga", 0.5, 0.8333, 0.4403], ["Ga", 0.5, 0.3333, 0.4403], ["Ga", 0.6667, 0.6667, 0.4403], ["Ga", 0.8333, 1.0, 0.4403], ["Ga", 0.6667, 0.1667, 0.4403], ["Ga", 0.8333, 0.5, 0.4403], ["Ga", 0.0, 0.8333, 0.4403], ["Ga", 1.0, 0.3333, 0.4403], ["N", 0.0, 0.5, 0.4264], ["N", 0.1667, 0.8333, 0.4264], ["N", 0.0, 0.0, 0.4264], ["N", 0.1667, 0.3333, 0.4264], ["N", 0.3333, 0.6667, 0.4264], ["N", 0.3333, 0.1667, 0.4264], ["N", 0.5, 0.5, 0.4264], ["N", 0.6667, 0.8333, 0.4264], ["N", 0.5, 0.0, 0.4264], ["N", 0.6667, 0.3333, 0.4264], ["N", 0.8333, 0.6667, 0.4264], ["N", 0.8333, 0.1667, 0.4264], ["Ga", 0.0, 0.5, 0.3839], ["Ga", 0.1667, 0.8333, 0.3839], ["Ga", 0.0, 0.0, 0.3839], ["Ga", 0.1667, 0.3333, 0.3839], ["Ga", 0.3333, 0.6667, 0.3839], ["Ga", 0.3333, 0.1667, 0.3839], ["Ga", 0.5, 0.5, 0.3839], ["Ga", 0.6667, 0.8333, 0.3839], ["Ga", 0.5, 0.0, 0.3839], ["Ga", 0.6667, 0.3333, 0.3839], ["Ga", 0.8333, 0.6667, 0.3839], ["Ga", 0.8333, 0.1667, 0.3839], ["N", 0.1667, 0.6667, 0.37], ["N", 0.3333, 1.0, 0.37], ["N", 0.1667, 0.1667, 0.37], ["N", 0.3333, 0.5, 0.37], ["N", 0.5, 0.8333, 0.37], ["N", 0.5, 0.3333, 0.37], ["N", 0.6667, 0.6667, 0.37], ["N", 0.8333, 1.0, 0.37], ["N", 0.6667, 0.1667, 0.37], ["N", 0.8333, 0.5, 0.37], ["N", 0.0, 0.8333, 0.37], ["N", 1.0, 0.3333, 0.37], ["H", 0.3333, 1.0, 0.3478], ["H", 0.1667, 0.1667, 0.3478], ["H", 0.3333, 0.5, 0.3478], ["H", 0.5, 0.8333, 0.3478], ["H", 0.6667, 0.6667, 0.3478], ["H", 0.6667, 0.1667, 0.3478], ["H", 0.8333, 0.5, 0.3478], ["H", 0.0, 0.8333, 0.3478], ["H", 1.0, 0.3333, 0.3478], ["Ga", 0.0027, 0.4984, 0.9985], ["Ga", 0.1663, 0.828, 0.0009], ["Ga", 0.0004, 0.9914, 0.9993], ["Ga", 0.1629, 0.3282, 0.0003], ["Ga", 0.3343, 0.6603, 0.0011], ["Ga", 0.3327, 0.1664, 0.9988], ["Ga", 0.4997, 0.4944, 0.0016], ["Ga", 0.6678, 0.8292, 0.0021], ["Ga", 0.5072, 0.9992, 0.9985], ["Ga", 0.665, 0.3299, 0.0026], ["Ga", 0.836, 0.6644, 0.001], ["Ga", 0.8367, 0.1656, 0.0009], ["N", 0.1681, 0.6619, 0.0144], ["N", 0.338, 0.0002, 0.0115], ["N", 0.1651, 0.1615, 0.0132], ["N", 0.3331, 0.4931, 0.0148], ["N", 0.4998, 0.8311, 0.0137], ["N", 0.4972, 0.3283, 0.0148], ["N", 0.6658, 0.6611, 0.0145], ["N", 0.837, 0.9977, 0.0139], ["N", 0.669, 0.1644, 0.0145], ["N", 0.8347, 0.4961, 0.0138], ["N", 0.0009, 0.8295, 0.0152], ["N", 1.0, 0.3324, 0.0142], ["Ga", 0.1664, 0.6655, 0.0565], ["Ga", 0.3344, 0.0004, 0.0555], ["Ga", 0.1664, 0.1658, 0.056], ["Ga", 0.3331, 0.4989, 0.0569], ["Ga", 0.4996, 0.8334, 0.0564], ["Ga", 0.499, 0.3325, 0.057], ["Ga", 0.6667, 0.6658, 0.0569], ["Ga", 0.8348, 0.0002, 0.0565], ["Ga", 0.6669, 0.1658, 0.0568], ["Ga", 0.8344, 0.4999, 0.0564], ["Ga", 0.0001, 0.8332, 0.0569], ["Ga", 0.0002, 0.3339, 0.0565], ["N", 0.0, 0.5, 0.0703], ["N", 0.1667, 0.8333, 0.0703], ["N", 0.0, 0.0, 0.0703], ["N", 0.1667, 0.3333, 0.0703], ["N", 0.3333, 0.6667, 0.0703], ["N", 0.3333, 0.1667, 0.0703], ["N", 0.5, 0.5, 0.0703], ["N", 0.6667, 0.8333, 0.0703], ["N", 0.5, 0.0, 0.0703], ["N", 0.6667, 0.3333, 0.0703], ["N", 0.8333, 0.6667, 0.0703], ["N", 0.8333, 0.1667, 0.0703], ["Ga", 0.0, 0.5, 0.1129], ["Ga", 0.1667, 0.8333, 0.1129], ["Ga", 0.0, 0.0, 0.1129], ["Ga", 0.1667, 0.3333, 0.1129], ["Ga", 0.3333, 0.6667, 0.1129], ["Ga", 0.3333, 0.1667, 0.1129], ["Ga", 0.5, 0.5, 0.1129], ["Ga", 0.6667, 0.8333, 0.1129], ["Ga", 0.5, 0.0, 0.1129], ["Ga", 0.6667, 0.3333, 0.1129], ["Ga", 0.8333, 0.6667, 0.1129], ["Ga", 0.8333, 0.1667, 0.1129], ["N", 0.1667, 0.6667, 0.1268], ["N", 0.3333, 1.0, 0.1268], ["N", 0.1667, 0.1667, 0.1268], ["N", 0.3333, 0.5, 0.1268], ["N", 0.5, 0.8333, 0.1268], ["N", 0.5, 0.3333, 0.1268], ["N", 0.6667, 0.6667, 0.1268], ["N", 0.8333, 1.0, 0.1268], ["N", 0.6667, 0.1667, 0.1268], ["N", 0.8333, 0.5, 0.1268], ["N", 0.0, 0.8333, 0.1268], ["N", 1.0, 0.3333, 0.1268], ["Ga", 0.1667, 0.6667, 0.1693], ["Ga", 0.3333, 1.0, 0.1693], ["Ga", 0.1667, 0.1667, 0.1693], ["Ga", 0.3333, 0.5, 0.1693], ["Ga", 0.5, 0.8333, 0.1693], ["Ga", 0.5, 0.3333, 0.1693], ["Ga", 0.6667, 0.6667, 0.1693], ["Ga", 0.8333, 1.0, 0.1693], ["Ga", 0.6667, 0.1667, 0.1693], ["Ga", 0.8333, 0.5, 0.1693], ["Ga", 0.0, 0.8333, 0.1693], ["Ga", 1.0, 0.3333, 0.1693], ["N", 0.0, 0.5, 0.1832], ["N", 0.1667, 0.8333, 0.1832], ["N", 0.0, 0.0, 0.1832], ["N", 0.1667, 0.3333, 0.1832], ["N", 0.3333, 0.6667, 0.1832], ["N", 0.3333, 0.1667, 0.1832], ["N", 0.5, 0.5, 0.1832], ["N", 0.6667, 0.8333, 0.1832], ["N", 0.5, 0.0, 0.1832], ["N", 0.6667, 0.3333, 0.1832], ["N", 0.8333, 0.6667, 0.1832], ["N", 0.8333, 0.1667, 0.1832], ["Ga", 0.0, 0.5, 0.2257], ["Ga", 0.1667, 0.8333, 0.2257], ["Ga", 0.0, 0.0, 0.2257], ["Ga", 0.1667, 0.3333, 0.2257], ["Ga", 0.3333, 0.6667, 0.2257], ["Ga", 0.3333, 0.1667, 0.2257], ["Ga", 0.5, 0.5, 0.2257], ["Ga", 0.6667, 0.8333, 0.2257], ["Ga", 0.5, 0.0, 0.2257], ["Ga", 0.6667, 0.3333, 0.2257], ["Ga", 0.8333, 0.6667, 0.2257], ["Ga", 0.8333, 0.1667, 0.2257], ["N", 0.1667, 0.6667, 0.2396], ["N", 0.3333, 1.0, 0.2396], ["N", 0.1667, 0.1667, 0.2396], ["N", 0.3333, 0.5, 0.2396], ["N", 0.5, 0.8333, 0.2396], ["N", 0.5, 0.3333, 0.2396], ["N", 0.6667, 0.6667, 0.2396], ["N", 0.8333, 1.0, 0.2396], ["N", 0.6667, 0.1667, 0.2396], ["N", 0.8333, 0.5, 0.2396], ["N", 0.0, 0.8333, 0.2396], ["N", 1.0, 0.3333, 0.2396], ["H", 0.3333, 1.0, 0.2618], ["H", 0.1667, 0.1667, 0.2618], ["H", 0.3333, 0.5, 0.2618], ["H", 0.5, 0.8333, 0.2618], ["H", 0.6667, 0.6667, 0.2618], ["H", 0.6667, 0.1667, 0.2618], ["H", 0.8333, 0.5, 0.2618], ["H", 0.0, 0.8333, 0.2618], ["H", 1.0, 0.3333, 0.2618], ["O", 0.1924, 0.0317, 0.8455], ["Al", 0.8709, 0.0126, 0.6664], ["Mg", 0.9442, 0.4592, 0.7255], ["Mg", 0.9646, 0.2933, 0.7858], ["O", 0.198, 0.9907, 0.79], ["O", 0.6971, 0.8616, 0.6497], ["Al", 0.6262, 0.0508, 0.7795], ["Mg", 0.5366, 0.0894, 0.8441], ["O", 0.5043, 0.1661, 0.9163], ["O", 0.681, 0.8343, 0.9622], ["O", 0.9514, 0.6772, 0.9141], ["O", 0.6485, 0.1792, 0.7515], ["O", 0.1894, 0.1766, 0.7435], ["O", 0.5588, 0.7273, 0.7029], ["O", 0.7186, 0.0088, 0.9098], ["Mg", 0.6748, 0.67, 0.9436], ["Al", 0.3207, 0.4831, 0.6679], ["O", 0.4901, 0.4848, 0.9597], ["Al", 0.542, 0.6789, 0.8389], ["Al", 0.6444, 0.1862, 0.9393], ["O", 0.5898, 0.555, 0.8497], ["Al", 0.0277, 0.8148, 0.9394], ["Mg", 0.8795, 0.0109, 0.7827], ["O", 0.0005, 0.1564, 0.6929], ["Mg", 0.824, 0.6679, 0.8834], ["O", 0.6798, 0.5174, 0.692], ["O", 0.6799, 0.8503, 0.8449], ["O", 0.7118, 0.2037, 0.8654], ["O", 0.3292, 0.4545, 0.9117], ["O", 0.4903, 0.0432, 0.8014], ["O", 0.6826, 0.3496, 0.65], ["O", 0.2423, 0.3212, 0.8581], ["O", 0.2752, 0.7906, 0.7048], ["O", 0.4149, 0.9266, 0.8664], ["O", 0.7828, 0.3192, 0.9185], ["Al", 0.0735, 0.8926, 0.8224], ["O", 0.4746, 0.6383, 0.8041], ["Al", 0.5274, 0.0766, 0.7239], ["Mg", 0.3522, 0.6671, 0.7175], ["Mg", 0.5345, 0.8602, 0.6715], ["O", 0.849, 0.8698, 0.6923], ["Mg", 0.1414, 0.6277, 0.8157], ["Mg", 0.8416, 0.1557, 0.8816], ["Al", 0.8256, 0.503, 0.6708], ["O", 0.8452, 0.9945, 0.7407], ["Mg", 0.3696, 0.231, 0.7243], ["O", 0.1753, 0.3434, 0.6482], ["O", 0.0345, 0.8279, 0.7366], ["Mg", 0.5574, 0.5416, 0.7222], ["Al", 0.1805, 0.3309, 0.892], ["O", 0.0026, 0.4944, 0.9579], ["Mg", 0.6621, 0.3701, 0.7646], ["O", 0.8396, 0.3259, 0.6947], ["O", 0.0329, 0.7223, 0.8125], ["O", 0.5078, 0.3875, 0.7485], ["Mg", 0.9757, 0.3239, 0.9367], ["O", 0.3254, 0.6276, 0.9618], ["Mg", 0.3363, 0.2281, 0.8408], ["Al", 0.1683, 0.0983, 0.9377], ["Al", 0.4986, 0.3142, 0.9387], ["O", 0.5983, 0.4254, 0.9097], ["Al", 0.2017, 0.1565, 0.7823], ["O", 0.0296, 0.41, 0.8204], ["O", 0.1628, 0.3362, 0.9602], ["O", 0.3577, 0.9922, 0.7444], ["Al", 0.3206, 0.7432, 0.8743], ["O", 0.3452, 0.2877, 0.8004], ["Mg", 0.3473, 0.9649, 0.9042], ["Mg", 0.5119, 0.3488, 0.6704], ["Mg", 0.1873, 0.6665, 0.9422], ["O", 0.9976, 0.3329, 0.7441], ["Al", 0.3262, 0.4787, 0.9487], ["Al", 0.427, 0.7206, 0.7774], ["Mg", 0.0241, 0.0118, 0.7222], ["O", 0.4907, 0.5143, 0.6502], ["O", 0.8549, 0.5329, 0.7525], ["O", 0.8437, 0.6634, 0.649], ["Al", 0.8775, 0.6676, 0.7277], ["O", 0.5039, 0.0053, 0.6505], ["O", 0.3437, 0.1829, 0.6486], ["Mg", 0.0822, 0.0173, 0.8796], ["Mg", 0.8651, 0.6405, 0.7905], ["Al", 0.6621, 0.312, 0.886], ["Mg", 0.4469, 0.4665, 0.7818], ["Mg", 0.0098, 0.8381, 0.6682], ["Mg", 0.0797, 0.2609, 0.8333], ["Al", 0.7066, 0.9877, 0.9466], ["O", 0.2021, 0.499, 0.6956], ["O", 0.6925, 0.4708, 0.802], ["O", 0.835, 0.1582, 0.9602], ["O", 0.8366, 0.6673, 0.9613], ["Mg", 0.167, 0.3405, 0.7253], ["O", 0.1734, 0.8324, 0.65], ["Mg", 0.8437, 0.5082, 0.9377], ["O", 0.6338, 0.3158, 0.9625], ["O", 0.0108, 0.0065, 0.6473], ["O", 0.9435, 0.0903, 0.8561], ["O", 0.5668, 0.0212, 0.9589], ["Mg", 0.8345, 0.1645, 0.7236], ["O", 0.0276, 0.9722, 0.9596], ["O", 0.7394, 0.6984, 0.7396], ["Al", 0.6531, 0.4434, 0.8389], ["O", 0.4442, 0.6809, 0.8693], ["O", 0.6328, 0.0258, 0.7027], ["Mg", 0.6764, 0.1785, 0.6707], ["O", 0.957, 0.622, 0.6977], ["O", 0.9898, 0.5, 0.6506], ["O", 0.3433, 0.3605, 0.695], ["O", 0.3779, 0.5782, 0.7516], ["Mg", 0.9977, 0.3306, 0.6698], ["O", 0.5601, 0.8818, 0.7631], ["O", 0.6751, 0.7058, 0.9032], ["O", 0.7907, 0.1181, 0.7932], ["O", 0.7907, 0.4799, 0.8651], ["Mg", 0.6822, 0.68, 0.6682], ["O", 0.4834, 0.1701, 0.6985], ["Mg", 0.6213, 0.8383, 0.887], ["Al", 0.2032, 0.8869, 0.7216], ["O", 0.1633, 0.9611, 0.9158], ["O", 0.332, 0.1946, 0.957], ["Mg", 0.1785, 0.1765, 0.6687], ["O", 0.1805, 0.999, 0.6955], ["O", 0.528, 0.2754, 0.8534], ["O", 0.0242, 0.3437, 0.8931], ["O", 0.8383, 0.1498, 0.6498], ["O", 0.9115, 0.8868, 0.8074], ["Mg", 0.5059, 0.5314, 0.8894], ["Al", 0.8577, 0.9186, 0.842], ["Al", 0.7245, 0.8365, 0.7232], ["O", 0.1653, 0.6315, 0.8572], ["O", 0.0605, 0.1775, 0.7939], ["O", 0.9359, 0.8389, 0.8614], ["Al", 0.3269, 0.9405, 0.7835], ["O", 0.3466, 0.6607, 0.6525], ["O", 0.2927, 0.7611, 0.787], ["Mg", 0.9815, 0.4627, 0.8616], ["Mg", 0.1643, 0.6617, 0.6714], ["Mg", 0.3389, 0.0179, 0.6673], ["O", 0.2992, 0.7698, 0.9109], ["O", 0.1214, 0.1691, 0.9096], ["O", 0.1478, 0.7984, 0.9622]]}, "structure_after_r2scan": {"lattice_angstrom": [[9.567, 5.524, 0.0], [-9.567, 5.524, 0.0], [0.0, 0.0, 46.024]], "sites_fractional": [["Ga", 0.0006, 0.5025, 0.6098], ["Ga", 0.169, 0.8352, 0.6098], ["Ga", 0.0032, 0.0028, 0.6069], ["Ga", 0.1693, 0.3371, 0.6087], ["Ga", 0.3378, 0.6696, 0.6115], ["Ga", 0.3362, 0.1726, 0.6092], ["Ga", 0.5011, 0.506, 0.6099], ["Ga", 0.6717, 0.8409, 0.6091], ["Ga", 0.5007, 0.004, 0.6102], ["Ga", 0.6704, 0.3399, 0.6098], ["Ga", 0.8375, 0.6686, 0.6089], ["Ga", 0.834, 0.167, 0.6092], ["N", 0.1707, 0.6682, 0.5965], ["N", 0.3347, 0.0038, 0.5958], ["N", 0.1696, 0.1712, 0.5949], ["N", 0.3353, 0.5043, 0.5955], ["N", 0.5019, 0.8367, 0.5964], ["N", 0.5039, 0.3401, 0.5959], ["N", 0.6698, 0.6716, 0.5962], ["N", 0.8364, 0.0037, 0.5944], ["N", 0.6683, 0.1709, 0.5962], ["N", 0.8359, 0.5026, 0.595], ["N", 0.003, 0.8352, 0.595], ["N", 0.0009, 0.3353, 0.596], ["Ga", 0.1676, 0.6668, 0.5539], ["Ga", 0.3335, 0.0004, 0.5535], ["Ga", 0.1675, 0.1676, 0.5528], ["Ga", 0.3338, 0.5011, 0.5533], ["Ga", 0.4997, 0.8335, 0.5537], ["Ga", 0.5008, 0.3345, 0.5535], ["Ga", 0.667, 0.6672, 0.5536], ["Ga", 0.8334, 0.0005, 0.5526], ["Ga", 0.6667, 0.1672, 0.5536], ["Ga", 0.8336, 0.5001, 0.5531], ["Ga", 0.0005, 0.8331, 0.5529], ["Ga", 0.0, 0.3336, 0.5535], ["N", 0.0, 0.5, 0.5393], ["N", 0.1667, 0.8333, 0.5393], ["N", 0.0, 0.0, 0.5393], ["N", 0.1667, 0.3333, 0.5393], ["N", 0.3333, 0.6667, 0.5393], ["N", 0.3333, 0.1667, 0.5393], ["N", 0.5, 0.5, 0.5393], ["N", 0.6667, 0.8333, 0.5393], ["N", 0.5, 0.0, 0.5393], ["N", 0.6667, 0.3333, 0.5393], ["N", 0.8333, 0.6667, 0.5393], ["N", 0.8333, 0.1667, 0.5393], ["Ga", 0.0, 0.5, 0.4968], ["Ga", 0.1667, 0.8333, 0.4968], ["Ga", 0.0, 0.0, 0.4968], ["Ga", 0.1667, 0.3333, 0.4968], ["Ga", 0.3333, 0.6667, 0.4968], ["Ga", 0.3333, 0.1667, 0.4968], ["Ga", 0.5, 0.5, 0.4968], ["Ga", 0.6667, 0.8333, 0.4968], ["Ga", 0.5, 0.0, 0.4968], ["Ga", 0.6667, 0.3333, 0.4968], ["Ga", 0.8333, 0.6667, 0.4968], ["Ga", 0.8333, 0.1667, 0.4968], ["N", 0.1667, 0.6667, 0.4829], ["N", 0.3333, 1.0, 0.4829], ["N", 0.1667, 0.1667, 0.4829], ["N", 0.3333, 0.5, 0.4829], ["N", 0.5, 0.8333, 0.4829], ["N", 0.5, 0.3333, 0.4829], ["N", 0.6667, 0.6667, 0.4829], ["N", 0.8333, 1.0, 0.4829], ["N", 0.6667, 0.1667, 0.4829], ["N", 0.8333, 0.5, 0.4829], ["N", 0.0, 0.8333, 0.4829], ["N", 1.0, 0.3333, 0.4829], ["Ga", 0.1667, 0.6667, 0.4403], ["Ga", 0.3333, 1.0, 0.4403], ["Ga", 0.1667, 0.1667, 0.4403], ["Ga", 0.3333, 0.5, 0.4403], ["Ga", 0.5, 0.8333, 0.4403], ["Ga", 0.5, 0.3333, 0.4403], ["Ga", 0.6667, 0.6667, 0.4403], ["Ga", 0.8333, 1.0, 0.4403], ["Ga", 0.6667, 0.1667, 0.4403], ["Ga", 0.8333, 0.5, 0.4403], ["Ga", 0.0, 0.8333, 0.4403], ["Ga", 1.0, 0.3333, 0.4403], ["N", 0.0, 0.5, 0.4264], ["N", 0.1667, 0.8333, 0.4264], ["N", 0.0, 0.0, 0.4264], ["N", 0.1667, 0.3333, 0.4264], ["N", 0.3333, 0.6667, 0.4264], ["N", 0.3333, 0.1667, 0.4264], ["N", 0.5, 0.5, 0.4264], ["N", 0.6667, 0.8333, 0.4264], ["N", 0.5, 0.0, 0.4264], ["N", 0.6667, 0.3333, 0.4264], ["N", 0.8333, 0.6667, 0.4264], ["N", 0.8333, 0.1667, 0.4264], ["Ga", 0.0, 0.5, 0.3839], ["Ga", 0.1667, 0.8333, 0.3839], ["Ga", 0.0, 0.0, 0.3839], ["Ga", 0.1667, 0.3333, 0.3839], ["Ga", 0.3333, 0.6667, 0.3839], ["Ga", 0.3333, 0.1667, 0.3839], ["Ga", 0.5, 0.5, 0.3839], ["Ga", 0.6667, 0.8333, 0.3839], ["Ga", 0.5, 0.0, 0.3839], ["Ga", 0.6667, 0.3333, 0.3839], ["Ga", 0.8333, 0.6667, 0.3839], ["Ga", 0.8333, 0.1667, 0.3839], ["N", 0.1667, 0.6667, 0.37], ["N", 0.3333, 1.0, 0.37], ["N", 0.1667, 0.1667, 0.37], ["N", 0.3333, 0.5, 0.37], ["N", 0.5, 0.8333, 0.37], ["N", 0.5, 0.3333, 0.37], ["N", 0.6667, 0.6667, 0.37], ["N", 0.8333, 1.0, 0.37], ["N", 0.6667, 0.1667, 0.37], ["N", 0.8333, 0.5, 0.37], ["N", 0.0, 0.8333, 0.37], ["N", 1.0, 0.3333, 0.37], ["H", 0.3333, 1.0, 0.3478], ["H", 0.1667, 0.1667, 0.3478], ["H", 0.3333, 0.5, 0.3478], ["H", 0.5, 0.8333, 0.3478], ["H", 0.6667, 0.6667, 0.3478], ["H", 0.6667, 0.1667, 0.3478], ["H", 0.8333, 0.5, 0.3478], ["H", 0.0, 0.8333, 0.3478], ["H", 1.0, 0.3333, 0.3478], ["Ga", 0.999, 0.498, 0.9983], ["Ga", 0.1623, 0.8274, 0.0004], ["Ga", 0.9969, 0.9913, 0.9993], ["Ga", 0.1596, 0.3285, 0.0004], ["Ga", 0.3315, 0.6612, 0.0008], ["Ga", 0.3287, 0.1666, 0.9984], ["Ga", 0.496, 0.4944, 0.0013], ["Ga", 0.6652, 0.8298, 0.0019], ["Ga", 0.5048, 0.0003, 0.9985], ["Ga", 0.6606, 0.3292, 0.0018], ["Ga", 0.8321, 0.6645, 0.0008], ["Ga", 0.8348, 0.1649, 0.0007], ["N", 0.1651, 0.6621, 0.0142], ["N", 0.3347, 0.0002, 0.0112], ["N", 0.162, 0.1616, 0.0133], ["N", 0.3304, 0.4939, 0.0147], ["N", 0.4974, 0.832, 0.0137], ["N", 0.4938, 0.3283, 0.0146], ["N", 0.6624, 0.6614, 0.0144], ["N", 0.8342, 0.9973, 0.0142], ["N", 0.6673, 0.1654, 0.0143], ["N", 0.8309, 0.4957, 0.0135], ["N", 0.998, 0.8293, 0.0151], ["N", 0.9969, 0.3325, 0.0142], ["Ga", 0.166, 0.6656, 0.0562], ["Ga", 0.334, 0.0004, 0.0552], ["Ga", 0.166, 0.1659, 0.0559], ["Ga", 0.3328, 0.4992, 0.0567], ["Ga", 0.4992, 0.8334, 0.0562], ["Ga", 0.4986, 0.3325, 0.0567], ["Ga", 0.6662, 0.6658, 0.0567], ["Ga", 0.8344, 0.0001, 0.0564], ["Ga", 0.6669, 0.1663, 0.0565], ["Ga", 0.8339, 0.4997, 0.0561], ["Ga", 0.9998, 0.8332, 0.0567], ["Ga", 0.9997, 0.3338, 0.0563], ["N", 0.0, 0.5, 0.0703], ["N", 0.1667, 0.8333, 0.0703], ["N", 0.0, 0.0, 0.0703], ["N", 0.1667, 0.3333, 0.0703], ["N", 0.3333, 0.6667, 0.0703], ["N", 0.3333, 0.1667, 0.0703], ["N", 0.5, 0.5, 0.0703], ["N", 0.6667, 0.8333, 0.0703], ["N", 0.5, 0.0, 0.0703], ["N", 0.6667, 0.3333, 0.0703], ["N", 0.8333, 0.6667, 0.0703], ["N", 0.8333, 0.1667, 0.0703], ["Ga", 0.0, 0.5, 0.1129], ["Ga", 0.1667, 0.8333, 0.1129], ["Ga", 0.0, 0.0, 0.1129], ["Ga", 0.1667, 0.3333, 0.1129], ["Ga", 0.3333, 0.6667, 0.1129], ["Ga", 0.3333, 0.1667, 0.1129], ["Ga", 0.5, 0.5, 0.1129], ["Ga", 0.6667, 0.8333, 0.1129], ["Ga", 0.5, 0.0, 0.1129], ["Ga", 0.6667, 0.3333, 0.1129], ["Ga", 0.8333, 0.6667, 0.1129], ["Ga", 0.8333, 0.1667, 0.1129], ["N", 0.1667, 0.6667, 0.1268], ["N", 0.3333, 1.0, 0.1268], ["N", 0.1667, 0.1667, 0.1268], ["N", 0.3333, 0.5, 0.1268], ["N", 0.5, 0.8333, 0.1268], ["N", 0.5, 0.3333, 0.1268], ["N", 0.6667, 0.6667, 0.1268], ["N", 0.8333, 1.0, 0.1268], ["N", 0.6667, 0.1667, 0.1268], ["N", 0.8333, 0.5, 0.1268], ["N", 0.0, 0.8333, 0.1268], ["N", 1.0, 0.3333, 0.1268], ["Ga", 0.1667, 0.6667, 0.1693], ["Ga", 0.3333, 1.0, 0.1693], ["Ga", 0.1667, 0.1667, 0.1693], ["Ga", 0.3333, 0.5, 0.1693], ["Ga", 0.5, 0.8333, 0.1693], ["Ga", 0.5, 0.3333, 0.1693], ["Ga", 0.6667, 0.6667, 0.1693], ["Ga", 0.8333, 1.0, 0.1693], ["Ga", 0.6667, 0.1667, 0.1693], ["Ga", 0.8333, 0.5, 0.1693], ["Ga", 0.0, 0.8333, 0.1693], ["Ga", 1.0, 0.3333, 0.1693], ["N", 0.0, 0.5, 0.1832], ["N", 0.1667, 0.8333, 0.1832], ["N", 0.0, 0.0, 0.1832], ["N", 0.1667, 0.3333, 0.1832], ["N", 0.3333, 0.6667, 0.1832], ["N", 0.3333, 0.1667, 0.1832], ["N", 0.5, 0.5, 0.1832], ["N", 0.6667, 0.8333, 0.1832], ["N", 0.5, 0.0, 0.1832], ["N", 0.6667, 0.3333, 0.1832], ["N", 0.8333, 0.6667, 0.1832], ["N", 0.8333, 0.1667, 0.1832], ["Ga", 0.0, 0.5, 0.2257], ["Ga", 0.1667, 0.8333, 0.2257], ["Ga", 0.0, 0.0, 0.2257], ["Ga", 0.1667, 0.3333, 0.2257], ["Ga", 0.3333, 0.6667, 0.2257], ["Ga", 0.3333, 0.1667, 0.2257], ["Ga", 0.5, 0.5, 0.2257], ["Ga", 0.6667, 0.8333, 0.2257], ["Ga", 0.5, 0.0, 0.2257], ["Ga", 0.6667, 0.3333, 0.2257], ["Ga", 0.8333, 0.6667, 0.2257], ["Ga", 0.8333, 0.1667, 0.2257], ["N", 0.1667, 0.6667, 0.2396], ["N", 0.3333, 1.0, 0.2396], ["N", 0.1667, 0.1667, 0.2396], ["N", 0.3333, 0.5, 0.2396], ["N", 0.5, 0.8333, 0.2396], ["N", 0.5, 0.3333, 0.2396], ["N", 0.6667, 0.6667, 0.2396], ["N", 0.8333, 1.0, 0.2396], ["N", 0.6667, 0.1667, 0.2396], ["N", 0.8333, 0.5, 0.2396], ["N", 0.0, 0.8333, 0.2396], ["N", 1.0, 0.3333, 0.2396], ["H", 0.3333, 1.0, 0.2618], ["H", 0.1667, 0.1667, 0.2618], ["H", 0.3333, 0.5, 0.2618], ["H", 0.5, 0.8333, 0.2618], ["H", 0.6667, 0.6667, 0.2618], ["H", 0.6667, 0.1667, 0.2618], ["H", 0.8333, 0.5, 0.2618], ["H", 0.0, 0.8333, 0.2618], ["H", 1.0, 0.3333, 0.2618], ["O", 0.1698, 0.0287, 0.8444], ["Al", 0.8623, 0.0113, 0.6663], ["Mg", 0.9406, 0.464, 0.7259], ["Mg", 0.9445, 0.2924, 0.7862], ["O", 0.1817, 0.9948, 0.7883], ["O", 0.692, 0.863, 0.6495], ["Al", 0.6068, 0.0477, 0.779], ["Mg", 0.5219, 0.0892, 0.8435], ["O", 0.4844, 0.1608, 0.9161], ["O", 0.6743, 0.8345, 0.962], ["O", 0.9359, 0.6736, 0.9138], ["O", 0.6338, 0.1792, 0.7515], ["O", 0.1831, 0.1899, 0.7433], ["O", 0.5519, 0.729, 0.7037], ["O", 0.7033, 0.0082, 0.9095], ["Mg", 0.6633, 0.6687, 0.9433], ["Al", 0.3223, 0.4885, 0.6691], ["O", 0.4811, 0.483, 0.9595], ["Al", 0.5258, 0.6822, 0.8376], ["Al", 0.6262, 0.182, 0.9376], ["O", 0.5718, 0.5562, 0.8482], ["Al", 0.0164, 0.8112, 0.939], ["Mg", 0.8656, 0.0138, 0.7829], ["O", 0.9839, 0.1495, 0.6922], ["Mg", 0.8057, 0.6666, 0.8839], ["O", 0.699, 0.5377, 0.6952], ["O", 0.6609, 0.8533, 0.8448], ["O", 0.6948, 0.2034, 0.8653], ["O", 0.315, 0.4528, 0.9116], ["O", 0.4736, 0.0447, 0.8011], ["O", 0.6783, 0.3547, 0.6505], ["O", 0.2295, 0.322, 0.8582], ["O", 0.2751, 0.8076, 0.7028], ["O", 0.3968, 0.9257, 0.8654], ["O", 0.7678, 0.3158, 0.9181], ["Al", 0.0593, 0.8984, 0.8191], ["O", 0.4664, 0.641, 0.802], ["Al", 0.5161, 0.0763, 0.7238], ["Mg", 0.3491, 0.6839, 0.7168], ["Mg", 0.5311, 0.8641, 0.6714], ["O", 0.8384, 0.8654, 0.6923], ["Mg", 0.115, 0.63, 0.8152], ["Mg", 0.8255, 0.1569, 0.8813], ["Al", 0.8316, 0.4998, 0.671], ["O", 0.834, 0.9938, 0.7408], ["Mg", 0.3631, 0.2367, 0.7253], ["O", 0.1775, 0.3447, 0.6492], ["O", 0.0162, 0.8239, 0.7337], ["Mg", 0.5471, 0.5395, 0.722], ["Al", 0.1663, 0.3285, 0.8919], ["O", 0.9933, 0.4916, 0.9578], ["Mg", 0.6561, 0.3702, 0.7633], ["O", 0.8364, 0.3356, 0.6937], ["O", 0.0074, 0.7245, 0.8101], ["O", 0.5012, 0.3911, 0.7493], ["Mg", 0.9683, 0.3207, 0.9371], ["O", 0.3196, 0.6289, 0.9615], ["Mg", 0.3196, 0.225, 0.8408], ["Al", 0.1575, 0.095, 0.9373], ["Al", 0.4858, 0.3133, 0.9382], ["O", 0.5811, 0.4203, 0.9085], ["Al", 0.191, 0.1652, 0.7817], ["O", 0.0102, 0.4099, 0.8207], ["O", 0.1561, 0.3385, 0.9605], ["O", 0.3435, 0.9957, 0.744], ["Al", 0.3027, 0.7425, 0.8731], ["O", 0.3336, 0.2885, 0.801], ["Mg", 0.3317, 0.9619, 0.9031], ["Mg", 0.5067, 0.349, 0.6711], ["Mg", 0.1794, 0.6644, 0.9416], ["O", 0.9873, 0.3357, 0.7447], ["Al", 0.3181, 0.4787, 0.9484], ["Al", 0.4006, 0.7159, 0.7771], ["Mg", 0.0166, 0.0196, 0.7224], ["O", 0.4946, 0.5187, 0.6504], ["O", 0.8422, 0.5316, 0.7511], ["O", 0.8424, 0.6632, 0.649], ["Al", 0.8555, 0.6569, 0.7241], ["O", 0.4998, 0.0084, 0.6502], ["O", 0.338, 0.1836, 0.6489], ["Mg", 0.0647, 0.0128, 0.8794], ["Mg", 0.8429, 0.6563, 0.7859], ["Al", 0.6469, 0.3141, 0.8849], ["Mg", 0.474, 0.467, 0.7872], ["Mg", 0.0048, 0.8392, 0.6686], ["Mg", 0.0674, 0.2644, 0.8331], ["Al", 0.7025, 0.9891, 0.9463], ["O", 0.1992, 0.5059, 0.6953], ["O", 0.6677, 0.4792, 0.8004], ["O", 0.8381, 0.1525, 0.9604], ["O", 0.8253, 0.6645, 0.9612], ["Mg", 0.1839, 0.3849, 0.7334], ["O", 0.1679, 0.8345, 0.6497], ["Mg", 0.8344, 0.505, 0.9376], ["O", 0.6203, 0.3121, 0.962], ["O", 0.0024, 0.0046, 0.6471], ["O", 0.9281, 0.0955, 0.8556], ["O", 0.5648, 0.025, 0.959], ["Mg", 0.8323, 0.1651, 0.723], ["O", 0.0196, 0.9696, 0.9597], ["O", 0.7285, 0.6974, 0.7421], ["Al", 0.6393, 0.4478, 0.838], ["O", 0.4234, 0.6777, 0.8677], ["O", 0.6256, 0.0304, 0.7025], ["Mg", 0.6713, 0.181, 0.6709], ["O", 0.9647, 0.6234, 0.6968], ["O", 0.9884, 0.4987, 0.6499], ["O", 0.3624, 0.383, 0.6962], ["O", 0.3317, 0.5766, 0.7509], ["Mg", 0.9984, 0.3316, 0.6709], ["O", 0.5313, 0.8787, 0.7621], ["O", 0.6509, 0.6996, 0.9034], ["O", 0.7713, 0.1144, 0.7928], ["O", 0.7746, 0.4813, 0.8642], ["Mg", 0.6835, 0.6837, 0.6683], ["O", 0.477, 0.1746, 0.6985], ["Mg", 0.6008, 0.8348, 0.887], ["Al", 0.1902, 0.8901, 0.7211], ["O", 0.1499, 0.957, 0.9155], ["O", 0.3205, 0.1935, 0.957], ["Mg", 0.1687, 0.1711, 0.6693], ["O", 0.172, 0.0063, 0.6951], ["O", 0.5148, 0.2786, 0.8525], ["O", 0.0122, 0.3439, 0.8936], ["O", 0.8327, 0.1511, 0.6495], ["O", 0.8934, 0.8894, 0.808], ["Mg", 0.4866, 0.5278, 0.8879], ["Al", 0.8395, 0.9219, 0.8428], ["Al", 0.7187, 0.8338, 0.7237], ["O", 0.144, 0.6366, 0.8566], ["O", 0.0472, 0.1812, 0.7936], ["O", 0.9067, 0.8413, 0.8645], ["Al", 0.3114, 0.9429, 0.7829], ["O", 0.347, 0.6635, 0.6525], ["O", 0.272, 0.763, 0.7878], ["Mg", 0.9658, 0.4637, 0.8615], ["Mg", 0.1564, 0.6628, 0.6719], ["Mg", 0.3333, 0.0165, 0.6681], ["O", 0.2882, 0.7681, 0.9102], ["O", 0.1108, 0.1676, 0.9095], ["O", 0.1358, 0.7931, 0.9619]]}, "definitions": "The barrier for holes is the channel's valence edge less the insulator's, and that for electrons is the insulator's conduction edge less the channel's. By our own rule, the glass's valence edge passes over one filled level for every 20 anions, which in oxides usually puts it 0.2 to 0.7 eV under the highest, and with nitrogen can put it further. Its conduction edge passes over up to as many empty levels that are spread over fewer than ten atoms.", "run_times": ["r²SCAN and HSE06 on the channel's crystal (4 atoms): 11 s on 16 vCPUs (Intel Xeon).", "melt, quench and vibrations of the glass with PET-MAD, 6 runs (132 atoms): 1,480 to 3,333 s each on 4 vCPUs (AMD EPYC, Intel Xeon).", "r²SCAN relaxation of the glass in the DFT code, 6 runs (132 atoms): 103 to 296 s each on 16 vCPUs (AMD EPYC).", "levels of the glass in the DFT code, once with HSE06 and twice with dielectric-dependent PBE0, 6 runs (132 atoms): 271 to 443 s each on 16 vCPUs (AMD EPYC).", "melt and quench of the insulator on the channel with PET-MAD, 10 runs (309 atoms): 927 to 2,450 s each on 16 vCPUs (AMD EPYC, Intel Xeon).", "r²SCAN relaxation of the stack in the DFT code, 10 runs (399 atoms): 358 to 1,023 s each on 16 vCPUs (AMD EPYC, Intel Xeon)."]}